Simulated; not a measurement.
{"formula": "BaBeNpN3", "space_group": "P-1", "property": "orbital make-up of the electronic states", "method": {"name": "r²SCAN, with Löwdin's projections of the states", "program": "our DFT code", "known_error": "In our tests on 61 crystals, our DFT code and VASP agreed within 0.05 eV on a centre and 1 point on a share nine times in ten, but another choice of orbitals often changes a share by 10 to 60% of itself, and typically moves a centre by 0.1 eV, or by 0.3 for an early metal's d and 0.7 for a metal's p."}, "notes": ["Our DFT code projects the states on free atoms' orbitals, made orthogonal by Löwdin's method, and our own script averages over energy, so counts and shares are approximate.", "A shell's centre is the mean energy of the middle 80% of its filled states, over all its element's atoms, and its marks are the means around their 10% and 90% points. Its count includes its share of the bonds, so a formally empty shell has one too.", "What a shell has below the lowest energy that is counted, as in the 2s bands of N, O and F, is left out, so its count can be short.", "Energies are from the valence-band top, and states are counted down to −12 eV, or −17 for Ba 5p. A shell may have gaps between its marks, so its centre is a mean and needn't be a level. Weight in a distant band can pull a mark far out, and the centre too.", "In reality the 5f states of Np are much changed by spin–orbit coupling and by correlation, which are left out, so their figures are only a rough guide.", "The shares of the highest filled and the lowest empty state are means over any states that are degenerate with them. Those within 0.3 eV can differ, since a flatter band nearby can outweigh that state.", "The rest of the states lies in shells that aren't named, such as most elements' outer s, or in no orbital, as between the atoms. Most metals' empty p shells aren't projected on, so their neighbours' counts and shares take in part of that weight.", "The empty d shell of Ba is projected on for the shares, and not for the counts.", "The d shells of Ba and Np are wide enough to take in part of the neighbours' states, so their weight in the filled states can be too high.", "These states are calculated without spin–orbit coupling, which would split Ba 5p.", "The remaining notes are on the crystal's structure and ground state.", "A partly filled 5f shell has several states in r²SCAN, and a calculation can end in one that is up to 0.1 eV per atom above the lowest, with another gap and another ranking of the magnetic orders. An order of the 5f electrons can distort a crystal far more here than it really does: in our tests it strained a cubic one by 3.5%.", "The ground state's moments on neptunium are the spins alone, without the orbital moments that spin–orbit coupling brings. The real moments on neptunium, and their order, may be quite different, or they may vanish.", "r²SCAN puts the filled 5f levels of neptunium too high and the empty ones too low, so the real gap may be much wider than r²SCAN's.", "With spin–orbit coupling a gap in r²SCAN is usually too narrow, so it needn't be nearer the real one than the gap without.", "r²SCAN can choose the wrong magnetic order, or give one to a crystal that really has none."], "caution": "The crystal's structure or ground state is in some doubt; see the notes after the results.", "structure": {"cell": {"a": 3.599, "b": 7.328, "c": 7.66, "alpha": 70.93, "beta": 88.38, "gamma": 88.32}, "sites": [["Ba", "2i", 0.2138, 0.2445, 0.2953], ["Be", "2i", 0.3049, 0.6121, 0.4445], ["Np", "2i", 0.2539, 0.1629, 0.8201], ["N", "2i", 0.2395, 0.8452, 0.3713], ["N", "2i", 0.2565, 0.8699, 0.9544], ["N", "2i", 0.3017, 0.4596, 0.6601]], "relaxed_in": "r²SCAN", "starting_structure": "a calculated one from the Alexandria database"}, "values": {"filled_shells": {"Ba 5p": {"electrons_per_atom": 5.9, "centre_eV": -12.95, "lower_mark_eV": -14.1, "upper_mark_eV": -11.6}, "Np 6d": {"electrons_per_atom": 1.8, "centre_eV": -3.41, "lower_mark_eV": -5.1, "upper_mark_eV": -1.9}, "Np 5f": {"electrons_per_atom": 3.8, "centre_eV": -1.23, "lower_mark_eV": -3.0, "upper_mark_eV": -0.1}, "N 2p": {"electrons_per_atom": 4.0, "centre_eV": -2.79, "lower_mark_eV": -4.6, "upper_mark_eV": -1.5}}, "shares_within_0.3_eV_of_the_valence_band_top_percent": {"Np 5f": 86, "N 2p": 9, "Ba 5d": 2, "Np 6d": 1, "the rest": 2}, "shares_within_0.3_eV_of_the_conduction_band_bottom_percent": {"Np 5f": 63, "Ba 5d": 14, "N 2p": 7, "Np 6d": 5, "the rest": 10}, "shares_of_the_highest_filled_state_percent": {"Np 5f": 78, "N 2p": 17, "Ba 5d": 2, "Np 6d": 1, "the rest": 2}, "shares_of_the_lowest_empty_state_percent": {"Np 5f": 42, "Ba 5d": 24, "N 2p": 9, "Np 6d": 4, "the rest": 21}, "other_spins_edge_below_the_valence_band_top_eV": 1.01, "other_spins_edge_above_the_conduction_band_bottom_eV": 0.46, "top_and_bottom_have_opposite_spins": false}, "ground_state": {"method": "r²SCAN", "program": "our DFT code", "energy_above_hull_meV_per_atom": 28, "magnetic_order": "ferromagnetic", "kind_of_order_is_decided_in_this_method": false}, "notes_on_the_results": {"notes": ["The highest energy at which Ba 5p holds most of the states is −12.25 eV, with no empty range between that and the next filled states.", "The remaining notes are on the crystal's structure and ground state.", "The crystal's relaxation began in space group P2_1/m with 12 atoms in the primitive cell, and didn't keep that symmetry.", "The magnetic order is undecided, since an order that lay near or below parallel spins in rougher runs has no final run on this structure."]}, "run_times": {"this_property": ["Our DFT code, r²SCAN single point with density of states, 2 runs (24 atoms, 100 k-points, 576-point k-mesh for the density of states, spin-polarised): 13 to 16 min each on 16 vCPUs (AMD EPYC).", "Of these, the runs added for the analysis of the shells (methods run: r²SCAN) used 3.5 vCPU-hours.", "Of these, the runs added for the analysis of the band edges (methods run: r²SCAN) used 4.3 vCPU-hours.", "A calculation may also rest on runs that weren't added for it."]}}